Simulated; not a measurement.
{"formula": "Pd2CuAu3", "space_group": "Cmmm", "property": "Mössbauer parameters", "of": {"nucleus": "197Au"}, "method": {"name": "r²SCAN", "program": "dft", "known_error": "Those of linear gold(I) were 11 to 38% too small, and those of square-planar gold(III) up to 1.9 mm/s off, most of all where the measured one is near zero."}, "notes": ["Spin–orbit coupling is left out, which can move the gradients at and beside Au. In our tests it moved some heavy elements' by next to nothing, and Bi's in Bi₂Se₃ by over half.", "Where the asymmetry is near 1, the signs and Vzz's axis say little."], "caution": "Some of these results are doubtful; see the notes after them.", "values": {"sites": {"Au1": {"isomer_shift_mm_per_s": null, "quadrupole_splitting_mm_per_s": -0.43, "Vzz_1e21_V_per_m2": -3.59, "asymmetry": 0.9, "Vzz_axis": "along a"}, "Au2": {"isomer_shift_mm_per_s": null, "quadrupole_splitting_mm_per_s": -0.52, "Vzz_1e21_V_per_m2": -4.52, "asymmetry": 0.72, "Vzz_axis": "at 68° to its shortest bond (to Cu)"}}}, "structure": {"cell": {"a": 4.047, "b": 12.139, "c": 7.644}, "sites": [["Pd", "2a", 0, 0, 0], ["Pd", "2d", 0, 0, 0.5], ["Pd", "4i", 0, 0.3329, 0], ["Cu", "4j", 0, 0.3354, 0.5], ["Au", "4l", 0, 0.5, 0.2542], ["Au", "8n", 0, 0.1692, 0.2613]], "relaxed_in": "r²SCAN", "starting_structure": "a calculated one from the Alexandria database"}, "ground_state": {"method": "r²SCAN", "program": "dft", "energy_above_hull_meV_per_atom": 20, "magnetic_order": "none"}, "notes_on_the_results": {"notes": ["The parameters are for atoms at rest. Velocities are for the γ ray of 77.3 keV. The splitting has the sign of eQVzz, for the ground level's tabulated quadrupole moment Q of +547 mb (Stone, IAEA, INDC(NDS)-0833, 2021). A site's number counts its element's sites in the structure's order.", "At Au1 the isomer shift comes out as +0.69 mm/s.", "At Au1, a coarser mesh of k-points changes the quadrupole splitting by 0.04 mm/s.", "At Au2 the isomer shift comes out as +0.72 mm/s.", "At Au2, a coarser mesh of k-points changes the quadrupole splitting by 0.04 mm/s.", "By Löwdin's projections in the DFT code, Au1's d orbitals hold 9.74 electrons, and dxy + dx²−y² − (dxz + dyz)/2 − dz² is +0.01, with z along the axis of Vzz; Au2's d orbitals hold 9.74 electrons, and dxy + dx²−y² − (dxz + dyz)/2 − dz² is +0.01, with z along the axis of Vzz. These counts move charge from anions to cations, so they compare only between sites with like neighbours, and to about 0.03 electron. A positive imbalance makes Vzz more positive, but uneven p orbitals, which aren't counted, often outweigh it.", "The isomer shift is against a source in Pt, from the density at the nucleus by a straight line that is fitted to the measured shifts of 12 sites. It misses those by nearly a fifth of their range, so the shift isn't given as a value."]}, "run_times": {"this_property": ["r²SCAN single point with electric field gradients (12 atoms, 1,120 k-points): 1.7 min on 4 vCPUs (Intel Xeon).", "r²SCAN single point with electric field gradients on a coarser k-mesh as a check (12 atoms, 480 k-points): 69 s on 4 vCPUs (Intel Xeon).", "r²SCAN single point (12 atoms, 480 k-points): 26 s on 16 vCPUs (Intel Xeon).", "Together these used 18 vCPU-minutes."]}}